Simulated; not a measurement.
{"formula": "Fr2SrP2O7", "space_group": "C2/c", "property": "relaxed structure and formation energy", "method": {"name": "r²SCAN", "program": "dft", "known_error": "On oxides and halides in our tests, it missed measured formation enthalpies by 0.07 eV per atom and volumes by 1% on average."}, "notes": ["The values with spin–orbit coupling rest on a further run, with no atom moved. All the others leave it out.", "The hull is built from a list of measured and predicted phases of these elements, in the same method. Most of those were relaxed by a learned potential and then loosely by DFT, which in a few left the potential's cell as it was.", "A label such as O1 counts that element's sites, in the structure's order.", "Our list of phases has no other structure of this formula, so none was compared.", "Nearly all the compounds of Fr from which the hull is built are copies of like elements' compounds, so a missing competing phase is likelier than usual.", "Francium has no stable isotope, so this crystal is radioactive.", "The gap in r²SCAN is typically 20 to 30% too narrow, by our tests."], "structure": {"cell": {"a": 10.707, "b": 6.171, "c": 13.533, "beta": 106.21}, "sites": [["Fr", "8f", 0.1418, 0.2299, 0.6665], ["Sr", "4c", 0.25, 0.25, 0], ["P", "8f", 0.0376, 0.2645, 0.3689], ["O", "4e", 0, 0.1796, 0.25], ["O", "8f", 0.0917, 0.283, 0.1053], ["O", "8f", 0.108, 0.4805, 0.3741], ["O", "8f", 0.1229, 0.0807, 0.425]], "relaxed_in": "r²SCAN", "before_relaxation": {"source": "a guess, made by putting other elements into another crystal's structure, with its cell estimated from like compounds, by learned potentials and a fit to DFT's volumes", "space_group": "C2/c", "cell": {"a": 10.672, "b": 6.129, "c": 13.736, "beta": 105.87}, "sites": [["Fr", "8f", 0.1447, 0.2307, 0.6695], ["Sr", "4c", 0.25, 0.25, 0], ["P", "8f", 0.0357, 0.2653, 0.3672], ["O", "4e", 0, 0.1715, 0.25], ["O", "8f", 0.0968, 0.2863, 0.1093], ["O", "8f", 0.1063, 0.4852, 0.3699], ["O", "8f", 0.122, 0.0817, 0.4256]]}}, "values": {"formation_energy_eV_per_atom": -2.683, "energy_above_hull_meV_per_atom": 0, "band_gap_eV": 5.35, "gap_is_direct": true, "least_direct_gap_eV": 5.35, "density_g_per_cm3": 5.47, "volume_Å3_per_atom": 17.89, "magnetic_order": "none", "formation_energy_with_spin_orbit_eV_per_atom": -2.683, "band_gap_with_spin_orbit_eV": 5.36, "least_direct_gap_with_spin_orbit_eV": 5.36, "dimensions_of_bonding": 3, "is_polar": false, "nearest_neighbours_Å": {"P–O": 1.52, "Sr–O": 2.5, "Fr–O": 3.12}, "neighbours": {"Fr": "10 O at 3.12 to 3.57 Å [1 more O at 3.73 Å]", "Sr": "6 O (2 at 2.50, 2 at 2.51 and 2 at 2.56 Å) [SrO₆ octahedron, angles 84 to 96°]", "P": "4 O (3 at 1.52 and 1 at 1.63 Å)", "O1": "2 P at 1.63 Å (143° apart) and 2 Fr at 3.31 Å", "O2, O3 and O4": "1 P at 1.52 Å, 1 Sr at 2.50 to 2.56 Å and 3 Fr at 3.12 to 3.57 Å"}, "shortest_distances_of_other_pairs_Å": {"Fr–P": 3.57}, "lowest_mixture_of_other_formulas": [{"formula": "Fr4P2O7", "space_group": "P6_3/mmc", "share_of_atoms": 0.361, "formation_energy_eV_per_atom": -2.352, "structure_is_by_analogy": true}, {"formula": "Sr3(PO4)2", "space_group": "R-3m", "share_of_atoms": 0.361, "formation_energy_eV_per_atom": -3.162, "structure_is_from": "the Materials Project"}, {"formula": "FrPO3", "space_group": "P2_1/c", "share_of_atoms": 0.278, "formation_energy_eV_per_atom": -2.415, "structure_is_by_analogy": true}], "energy_above_that_mixture_meV_per_atom": -21}, "notes_on_the_results": {"notes": ["DFT reaches this structure both by itself and after a learned potential has taken the relaxation's first steps. No distortion of lower symmetry was looked for, except any that an order of spins or orbitals brings, so the crystal may be unstable against one.", "Through its 6 O, Sr shares corners with 6 P. Through its 4 O, P shares corners with 3 Sr and 1 P (P–O–P 143°). That count leaves out Fr.", "The formation energy is relative to bcc Fr (a calculated form, as the solid has never been made), fcc Sr (ferromagnetic in r²SCAN, unlike the real metal; the moments lower that metal by about 8 meV per Sr atom), black P (measured enthalpies usually start from red P or else from white P, which lies higher) and O₂ molecules.", "The relaxed crystal is itself among the listed phases, one built by analogy with a form of Cs₂SrP₂O₇.", "No moments survive from a start with parallel spins.", "The band gap is direct, at Γ."]}, "run_times": {"relaxation_and_ground_state": ["The learned potential PET-MAD, first guess at the structure, which DFT may not use (24 atoms): 18 s on 4 vCPUs (AMD EPYC).", "r²SCAN single point, 3 runs (24 atoms): from 24 s (100 k-points) to 46 s (30 k-points, spin-polarised) on 16 vCPUs (Intel Xeon), summing to 1.7 min.", "r²SCAN single point (24 atoms, 15 k-points): 31 s on 4 vCPUs (Intel Xeon).", "r²SCAN relaxation, 2 runs (24 atoms): 66 s (15 k-points, 9 steps) and 70 s (24 k-points, 8 steps) on 16 vCPUs (Intel Xeon).", "r²SCAN single point with band energies (24 atoms, 30 k-points, bands at 64 k-points): 13 s on 16 vCPUs (AMD EPYC).", "r²SCAN single point with band energies (24 atoms, 30 k-points, bands at 5 k-points): 58 s on 4 vCPUs (Intel Xeon).", "r²SCAN+SOC single point with band energies (24 atoms, 15 k-points, bands at 8 k-points): 93 s on 16 vCPUs (Intel Xeon).", "Together these used 99 vCPU-minutes."]}}